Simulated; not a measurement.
{"formula": "CrF3", "space_group": "Fd-3m", "property": "Bader charges", "method": {"name": "r²SCAN+U (U = 1 eV on Cr), with Bader's analysis of the density", "program": "our DFT code", "known_error": "In our tests on over 100 crystals, our DFT code's and VASP's mean charges of an element differed by 0.01 e in the median, and by about 0.3 e at most, in perchlorates, where our DFT code's match a calculation with all the electrons."}, "notes": ["A Bader charge is not an oxidation state: in a salt it's usually smaller, and in an alloy it also counts how the atoms share the space.", "Our own script averages the atoms' charges, and gives any maximum of the density on a bond between two like atoms of a non-metal or metalloid to those atoms.", "The remaining notes are on the crystal's structure and ground state.", "In our tests on five chlorides and bromides, the gap in r²SCAN with a U was up to 1.5 eV too narrow. We have tested no fluoride, whose gap may be several eV too narrow.", "r²SCAN+U can choose the wrong magnetic order, or give one to a crystal that really has none."], "caution": "The crystal's structure or ground state is in some doubt; see the notes after the results.", "structure": {"origin_choice": 2, "cell": {"a": 10.174}, "sites": [["Cr", "16c", 0, 0, 0], ["F", "48f", 0.3131, 0.125, 0.125]], "relaxed_in": "r²SCAN+U (U = 1 eV on Cr)", "starting_structure": "a calculated one from the Open Quantum Materials Database"}, "values": {"mean_charges_e": {"Cr": 2.1, "F": -0.7}, "mean_basin_volumes_Å3": {"Cr": 7.5, "F": 14.2}}, "ground_state": {"method": "r²SCAN+U", "program": "our DFT code", "energy_above_hull_meV_per_atom": 19, "magnetic_order": "antiferromagnetic"}, "notes_on_the_results": {"notes": ["The basins leave out 24% of the cell, where the density is under 0.001 electrons per bohr³.", "The remaining notes are on the crystal's structure and ground state.", "The crystal lies 19 meV per atom above another structure of this formula, a measured one (COD 2102652) in space group R-3c.", "In rougher runs, whose k-points may differ, another magnetic order lies only 1.4 meV per Cr above the one that is given, and has a gap in r²SCAN+U that is about 0.5 eV narrower.", "In its magnetic order, a distortion shifts atoms by up to 0.02 Å, which is averaged out in the structure that is given."]}, "run_times": {"this_property": ["Our DFT code, r²SCAN+U single point with Bader charges (32 atoms, 108 k-points, spin-polarised): 1.7 min on 16 vCPUs (AMD EPYC)."]}}